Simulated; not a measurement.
{"formula": "CuZnAuF6", "space_group": "C2/c", "property": "effective masses", "method": {"name": "r²SCAN without spin–orbit coupling or phonons, as the bare bands' conductivity masses, averaged over each edge's carriers at 300 K", "program": "The DFT code and BoltzTraP2 26.3.1"}, "notes": ["A carrier's mass is the harmonic mean over directions.", "The distance to the next band is the least at one k-point, among the states within 0.1 eV of the edge.", "Spin–orbit coupling on its heavy atoms can change the masses markedly.", "The moments are held in their order, which a real crystal may have lost at 300 K. Another order, even of nearly the same energy, can halve or double a heavy mass.", "Values are capped at 50 mₑ. A heavier mass is only rough, and the interpolation's noise can make it far too light.", "The remaining notes are on the crystal's structure and ground state.", "r²SCAN can choose the wrong magnetic order, or give one to a crystal that really has none."], "caution": "Some of these results are doubtful; see the notes after them.", "structure": {"cell": {"a": 5.656, "b": 8.712, "c": 9.724, "beta": 95.74}, "sites": [["Cu", "4e", 0, 0.3284, 0.25], ["Zn", "4e", 0, 0.6639, 0.25], ["Au", "4a", 0, 0, 0], ["F", "8f", 0.1078, 0.4883, 0.1415], ["F", "8f", 0.1301, 0.1796, 0.6275], ["F", "8f", 0.1527, 0.1737, 0.1471]], "relaxed_in": "r²SCAN", "starting_structure": "a calculated one from the Alexandria database"}, "values": {"electron_mass_mₑ": 7.9, "electron_masses_by_direction_mₑ": {"at 9° from the normal to the ab plane": 4.1, "along b": 9.2, "at 9° from a": 33}, "electron_density_of_states_mass_mₑ": 8.6, "effective_density_of_conduction_states_at_300_K_per_cm3": 6.3e+20, "distance_to_the_next_conduction_band_of_its_spin_eV": 0.0, "hole_mass_mₑ": 43, "hole_masses_by_direction_mₑ": {"along b": 32, "at 6° from [101]": 45, "at 23° from [10−1]": "over 50"}, "hole_density_of_states_mass_mₑ": 18, "effective_density_of_valence_states_at_300_K_per_cm3": 2e+21, "distance_to_the_next_valence_band_of_its_spin_eV": 0.0}, "ground_state": {"method": "r²SCAN", "program": "dft", "energy_above_hull_meV_per_atom": 81, "magnetic_order": "antiferromagnetic"}, "notes_on_the_results": {"notes": ["Holes: 31.6 mₑ along b, 45.3 at 6° from [101] and 65 at 23° from [10−1], with a harmonic mean of 43.3. Their density-of-states mass, with all bands and valleys, is 18.3 mₑ. At the edge's own wavevector, the next band of its spin lies 0.08 eV lower. Among the states within 0.1 eV of the edge, that vertical distance falls to zero.", "The gap of these bands, 1.12 eV, is well under HSE06's, 2.91, but HSE06 can overstate the gaps of such compounds, so either may be the nearer.", "The magnetic cell is twice as large as the crystal's primitive cell. That folds the bands, so the next band can be the same one, brought from another wavevector.", "The remaining notes are on the crystal's structure and ground state.", "The crystal's relaxation began in space group P-31c with 18 atoms in the primitive cell, and didn't keep that symmetry.", "Against the structure on which the magnetic orders were first compared, the lowest one's relaxation strains the crystal by up to 9.7% and shifts atoms by up to 0.33 Å.", "Without a U, the gap in r²SCAN of a compound with moments on an open d shell can be several times too narrow."], "on_the_method": {"known_error": "We have no test on magnets or on bands as narrow as its electrons' and holes', whose masses depend strongly on the functional, and whose real carriers often hop as small polarons."}}, "run_times": {"this_property": ["r²SCAN single point with band energies, 7 runs (36 atoms, 250 k-points, spin-polarised): from 77 s (bands at 46 k-points) to 2.8 min (bands at 160 k-points) on 16 vCPUs (AMD EPYC), summing to 14 min.", "BoltzTraP2, band interpolation and Boltzmann transport (36 atoms, 12 bands, 337 irreducible k-points): 6 s on 4 vCPUs (AMD EPYC).", "Together these used 3.8 vCPU-hours."]}}